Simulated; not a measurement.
{"formula": "BaLaAl2Ge", "space_group": "Cmcm", "property": "plasma frequency and Fermi velocity", "method": {"name": "r²SCAN", "program": "The DFT code and BoltzTraP2 26.3.1", "known_error": "In our tests on 28 metals, its plasma frequencies missed the measured ones by 13% in the median and were mostly too high, most of all in the magnets Fe and FeSn, at 1.7 and 2.6 times the measured."}, "notes": ["BoltzTraP2 interpolated the bands from 6699 irreducible k-points. The sums over the Fermi surface are at 300 K, without spin–orbit coupling. The plasma frequency is Drude's, unscreened. All electrons are taken to have one mean free path λ, which isn't calculated. Correlations that make electrons heavier are left out."], "values": {"plasma_frequency_eV": 2.47, "rms_fermi_velocity_1e5_m_per_s": 4.21, "resistivity_times_mean_free_path_1e-16_ohm_m2": 35.0, "lowest_plasma_frequency_eV": 0.46, "highest_plasma_frequency_eV": 3.35, "resistivity_times_mean_free_path_along_best_axis_1e-16_ohm_m2": 19.5, "resistivity_times_mean_free_path_along_worst_axis_1e-16_ohm_m2": 662}, "structure": {"cell": {"a": 4.238, "b": 28.574, "c": 4.688}, "sites": [["Ba", "4c", 0, 0.2, 0.25], ["La", "4c", 0, 0.5701, 0.25], ["Al", "4c", 0, 0.8881, 0.25], ["Al", "4c", 0, 0.9778, 0.25], ["Ge", "4c", 0, 0.3395, 0.25]], "relaxed_in": "r²SCAN", "starting_structure": "a calculated one, made by putting other elements into a structure from the Materials Project or the Crystallography Open Database and relaxing it with the learned potential PET-OMat"}, "ground_state": {"method": "r²SCAN", "program": "dft", "energy_above_hull_meV_per_atom": 14, "magnetic_order": "none"}, "notes_on_the_results": {"notes": ["The plasma frequency is 3.35 eV along a, 2.61 along c and 0.46 along b, with a root mean square of 2.47. On their own k-mesh, these sums have 0.37 states per eV and atom at the Fermi level.", "The resistivity times λ is 19.5 × 10⁻¹⁶ Ω m² along a, 30.3 along c and 662 along b, with a harmonic mean of 35.0."]}, "run_times": {"this_property": ["r²SCAN single point with band energies, 13 runs (10 atoms, 243 k-points): from 11 s (bands at 162 k-points) to 69 s (bands at 2,415 k-points) on 16 vCPUs (AMD EPYC), summing to 6.5 min.", "BoltzTraP2, band interpolation and Boltzmann transport, 5 runs (10 atoms): from 2 s (6 bands, 417 irreducible k-points) to 35 s (6 bands, 2,415 irreducible k-points) on 4 vCPUs (AMD EPYC), summing to 49 s.", "BoltzTraP2, band interpolation and Boltzmann transport (10 atoms, 6 bands, 6,699 irreducible k-points): 5.0 min on 32 vCPUs (AMD EPYC).", "Together these used 4.5 vCPU-hours."]}}